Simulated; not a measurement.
{"formula": "Ca2Sn3O8", "space_group": "P6_3mc", "property": "lattice thermal conductivity", "of": {"temperature_K": 300}, "method": {"name": "the phonons' Boltzmann equation with three-phonon, four-phonon and isotope scattering, and wave-like tunnelling between branches, on forces from r²SCAN", "program": "The DFT code, phono3py 4.13 and FourPhonon 1.3, with our own scripts for the force constants", "known_error": "In our test of r²SCAN near 300 K on 44 crystals that are bonded in three dimensions, it lay typically 13% above single crystals' measured values and 50% above polycrystals', and one in ten was off by a factor of 2."}, "notes": ["The crystal is taken as perfectly ordered, and any mixing of its elements on one kind of site, as in a solid solution, would usually lower the conductivity, and greatly if their masses differ widely.", "The conductivity is a mean over directions, for the perfect lattice as it is at 0 K, whether or not that survives to this temperature.", "The force constants were fitted to the forces in 54 randomly displaced supercells, with Born charges found by perturbation theory with r²SCAN.", "The strongest bonds set the cubic forces' share, which says little of a loosely held atom.", "The carriers' medians are weighted by the heat that each mode carries, and that of the free path needn't be the product of the other two. These medians follow whichever modes still carry the heat, so more scattering can raise them.", "Branches are counted from the lowest at each wavevector.", "The phonons' mesh has 245 wavevectors, and a listed mode's share of the heat is that of all its equivalent wavevectors together. The modes nearest Γ also stand for the longer waves that the mesh misses, so their shares, and those of the lowest frequencies, depend on the mesh.", "Tunnelling between branches is in the conductivity, and is left out of the shares of the heat and of the medians.", "Wavevectors q are in the reciprocal axes of the conventional cell.", "The values leave out spin–orbit coupling.", "The remaining notes are on the crystal's structure and ground state.", "The gap in r²SCAN is typically 20 to 30% too narrow, by our tests."], "caution": "Some of these results are doubtful; see the notes after them.", "values": {"conductivity_W_per_m_K": 6.4, "conductivity_by_axis_W_per_m_K": {"a": 7.5, "b": 7.5, "c": 4.4}, "isotopically_pure_conductivity_W_per_m_K": 6.5, "conductivity_in_100_nm_grains_W_per_m_K": 4.0, "conductivity_by_axis_within_one_100_nm_grain_W_per_m_K": {"a": 4.8, "b": 4.8, "c": 2.4}, "frequency_below_which_heat_is_carried_in_100_nm_grains_cm-1": {"50%": 75, "90%": 221}, "percent_of_heat_by_the_lowest_three_branches_in_100_nm_grains": 47, "lattice_thermal_diffusivity_mm2_per_s": 2.8, "isochoric_heat_capacity_MJ_per_m3_K": 2.26, "heat_carriers": {"median_free_path_nm": 47, "median_speed_km_per_s": 2.7, "median_lifetime_ps": 16, "percent_of_heat_capacity_that_carries_half_the_heat": 0.69}, "frequency_below_which_heat_is_carried_cm-1": {"50%": 59, "90%": 161}, "percent_of_heat_by_frequency_cm-1": {"0 to 50": 36, "50 to 100": 44, "100 to 150": 9, "150 to 200": 4, "200 to 250": 2, "250 to 300": 2, "over 300": 3}, "percent_of_heat_by_branch": {"1": 18, "2": 19, "3": 26, "4": 8, "5": 10, "6": 2, "7 to 78": 17}, "modes_that_carry_the_most_heat": [{"branch": 3, "at": "q = (1/7, 0, 1/5)", "equivalent_wavevectors": 12, "frequency_cm-1": 62, "speed_km_per_s": 5.8, "lifetime_ps": 20, "percent_of_heat": 9.3}, {"branch": 3, "at": "q = (1/7, 0, 0)", "equivalent_wavevectors": 6, "frequency_cm-1": 56, "speed_km_per_s": 6.2, "lifetime_ps": 20, "percent_of_heat": 6.8}, {"branch": 2, "at": "q = (1/7, 0, 1/5)", "equivalent_wavevectors": 12, "frequency_cm-1": 31, "speed_km_per_s": 2.9, "lifetime_ps": 47, "percent_of_heat": 5.8}, {"branch": 2, "at": "q = (1/7, 0, 0)", "equivalent_wavevectors": 6, "frequency_cm-1": 28, "speed_km_per_s": 3.0, "lifetime_ps": 63, "percent_of_heat": 5.1}, {"branch": 1, "at": "q = (1/7, 0, 0)", "equivalent_wavevectors": 6, "frequency_cm-1": 20, "speed_km_per_s": 2.4, "lifetime_ps": 95, "percent_of_heat": 4.9}, {"branch": 1, "at": "q = (1/7, 0, 1/5)", "equivalent_wavevectors": 12, "frequency_cm-1": 28, "speed_km_per_s": 2.6, "lifetime_ps": 36, "percent_of_heat": 3.4}, {"branch": 3, "at": "q = (0, 0, 1/5)", "equivalent_wavevectors": 2, "frequency_cm-1": 31, "speed_km_per_s": 4.7, "lifetime_ps": 65, "percent_of_heat": 3.2}, {"branch": 5, "at": "q = (1/7, 0, 2/5)", "equivalent_wavevectors": 12, "frequency_cm-1": 75, "speed_km_per_s": 4.7, "lifetime_ps": 12, "percent_of_heat": 2.9}], "heat_capacity_weighted_anharmonic_linewidth_percent_of_frequency": 1.5, "cubic_forces_at_classical_thermal_displacements_percent_of_harmonic": 15, "four_phonon_percent_of_heat_carrying_phonons_scattering": 4, "tunnelling_percent_of_conductivity": 6}, "structure": {"cell": {"a": 6.391, "c": 10.432}, "sites": [["Ca", "2b", "1/3", "2/3", 0], ["Ca", "2b", "1/3", "2/3", 0.3845], ["Sn", "6c", 0.1643, 0.8357, 0.6693], ["O", "2a", 0, 0, 0.065], ["O", "2b", "1/3", "2/3", 0.7772], ["O", "6c", 0.161, 0.839, 0.2626], ["O", "6c", 0.4765, 0.5235, 0.5597]], "relaxed_in": "r²SCAN", "starting_structure": "a calculated one from the Alexandria database"}, "ground_state": {"method": "r²SCAN", "program": "dft", "energy_above_hull_meV_per_atom": 81, "magnetic_order": "none"}, "notes_on_the_results": {"notes": ["The conductivity would be 4% higher without four-phonon scattering, and unchanged in the relaxation-time approximation.", "Our own correction for the longest sound waves, which phono3py's mesh samples poorly, gives 16% of the conductivity.", "The grains' walls are taken to scatter every phonon. The conductivity in grains includes 0.39 W/(m K) of tunnelling, which was calculated again with the walls' scattering added to the modes' widths. The values by axis within one grain include tunnelling.", "Tunnelling isn't calculated again for the mean values without four-phonon scattering and with one isotope of each element, but is held at 0.39 W/(m K).", "By the fitted force constants, the lowest optical mode at Γ is 59 cm⁻¹, moving the atoms mostly perpendicular to c, with 74% of its kinetic energy on Sn and 21% on O; and the lowest mode of the waves that double the cell, at A, is 37 cm⁻¹, moving the atoms mostly perpendicular to c, with 66% of its kinetic energy on Sn, 22% on O and 12% on Ca. Under 40 cm⁻¹ the fit can be off by tens of cm⁻¹, and can hide a weak instability. A mode can be low because its atoms are heavy, so these shares needn't show which atom is held most loosely.", "A separate calculation of its harmonic spectrum, by frozen waves, found no imaginary mode at its own wavevectors.", "The remaining notes are on the crystal's structure and ground state.", "Another structure of this formula, one from the Materials Project in space group C2/m, lies 65 meV per atom below the crystal."]}, "run_times": {"this_property": ["Drawing of randomly displaced supercells: 3 s on 4 vCPUs (AMD EPYC).", "r²SCAN single point, 54 runs: from 10 s (78 atoms, 4 k-points) to 40 s (130 atoms, 6 k-points) on 16 vCPUs (AMD EPYC), summing to 18 min.", "r²SCAN single point, 4 runs: from 18 s to 21 s (both of those: 78 atoms, 2 k-points) on 4 vCPUs (AMD EPYC), summing to 80 s.", "r²SCAN DFPT permittivity and Born charges with their ground state (26 atoms, 75 k-points, further k-points of its own for the field's response): 37 s on 16 vCPUs (AMD EPYC).", "phono3py and FourPhonon, phonon Boltzmann transport with three-phonon scattering and randomly sampled four-phonon processes, after a fit of force constants to given forces (26 atoms, 245 three-phonon q-points): 4.9 min on 16 vCPUs (Intel Xeon).", "Together these used 6.3 vCPU-hours."]}}